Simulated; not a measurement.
{"formula": "Sr2ZnReO6", "space_group": "I4/m", "property": "magnetic ordering temperature, exchange couplings and magnons", "method": {"name": "r²SCAN linear response, with a classical Monte Carlo", "program": "The DFT code and UppASD 6.0.2"}, "notes": ["These values belong to the calculated collinear order, which may well not be the real one, and another order would have others.", "The spins are turned slightly, with all the electrons free to relax, and the energy is mapped on E = −Σ J e·e over pairs of unit vectors, so a positive J favours parallel spins.", "The Curie–Weiss temperature is much rougher than an ordering temperature, and can have the wrong sign where couplings compete.", "A coupling's neighbours are the number of such pairs that an atom of its first site has, on average.", "The values leave out spin–orbit coupling.", "The remaining notes are on the crystal's structure and ground state.", "Without a U, r²SCAN can turn an insulating oxide or halide with moments into a metal.", "The magnetic orders were compared without spin–orbit coupling, which is strong on Re, and can change which is lowest.", "r²SCAN can give a metal moments that are too large, or that the real one lacks, and can choose the wrong order."], "caution": "Some of these results are doubtful; see the notes after them.", "structure": {"cell": {"a": 5.538, "c": 8.071}, "sites": [["Sr", "4d", 0, 0.5, 0.25], ["Zn", "2a", 0, 0, 0], ["Re", "2b", 0, 0, 0.5], ["O", "4e", 0, 0, 0.2596], ["O", "8h", 0.219, 0.3023, 0]], "relaxed_in": "r²SCAN", "starting_structure": "a measured one from the Crystallography Open Database"}, "values": {"curie_temperature_K": 121, "mean_field_temperature_K": 158, "curie_weiss_temperature_K": 158, "model_keeps_the_order": true, "magnon_bandwidth_meV": 160, "spin_wave_stiffness_meV_Å2": 384, "exchange_stiffness_pJ_per_m": 1.2, "mean_spins_with_what_they_induce_μB": {"Re": 1.0}, "chief_couplings": [{"pair": "Re–Re", "distance_Å": 5.54, "neighbours": 4, "J_meV": 0.69}, {"pair": "Re–Re", "distance_Å": 5.62, "neighbours": 4, "J_meV": 5.77}, {"pair": "Re–Re", "distance_Å": 5.62, "neighbours": 4, "J_meV": 4.29}, {"pair": "Re–Re", "distance_Å": 8.07, "neighbours": 2, "J_meV": -0.33}, {"pair": "Re–Re", "distance_Å": 9.79, "neighbours": 4, "J_meV": -0.18}, {"pair": "Re–Re", "distance_Å": 9.79, "neighbours": 4, "J_meV": -0.11}]}, "ground_state": {"method": "r²SCAN", "program": "dft", "energy_above_hull_meV_per_atom": 19, "magnetic_order": "ferromagnetic"}, "notes_on_the_results": {"notes": ["An oxide or a halide without a gap is often a false metal, whose couplings can be far from the real crystal's.", "In this calculation it is a metal.", "All of one atom's couplings add up to: Re +40.9 meV. The model fades them out between 12 and 24 Å, and each sum is of the faded ones, though the chief couplings are given whole. Pairs that the crystal's symmetry relates have different couplings in this order, which no Heisenberg model on a rigid lattice would give. The couplings are therefore averaged for all but the magnons, and then add up to: Re +40.9 meV.", "In the model this order is stable against every small turn, so no spiral, canting or other order lies lower.", "Moments this small change their size as they turn, which the model leaves out, so the temperatures may be wrong by a factor of two or more.", "The magnons are from linear spin-wave theory without anisotropy. Their stiffness is the geometric mean of three principal values that run from 310 to 530 meV Å². The higher magnons would be broadened by the electrons' spin flips. The model holds these small moments at a fixed size, so its magnons may be far off.", "The response is on a k-mesh of 729 points, with a smearing of 0.1 eV.", "A metal's distant couplings converge slowly. In our test on 142 metals of up to 16 atoms, by the force theorem, a k-mesh 1.5 times as fine, with the couplings faded out by 36 Å, changed the mean-field temperature by a median 1%. It changed those stiffnesses and magnon speeds that we would give as values by a median 3%, and one in ten by over 14%, and it reversed the order's stability against small turns in 9 of the metals.", "The remaining notes are on the crystal's structure and ground state.", "A distortion to a lower symmetry strains the crystal by up to 0.4% and shifts atoms by up to 0.01 Å, which is averaged out in the structure that is given."]}, "run_times": {"this_property": ["r²SCAN single point (10 atoms, 5×5×5 k-mesh, spin-polarised, light settings): 12 s on 4 vCPUs (AMD EPYC).", "r²SCAN single point with exchange couplings (10 atoms, 9×9×9 k-mesh, spin-polarised): 5.9 min on 8 vCPUs (Intel Xeon).", "UppASD, classical Heisenberg Monte Carlo temperature scan with the model's ground state and spin waves (1 spin and 228 couplings per cell, supercells of some thousands of spins): 2.3 min on 2 vCPUs (AMD EPYC).", "Together these used 53 vCPU-minutes."]}}